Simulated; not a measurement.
{"formula": "La3RuI3", "space_group": "P2_1/m", "property": "Mössbauer parameters", "of": {"nucleus": "99Ru"}, "method": {"name": "r²SCAN+rVV10", "program": "dft", "known_error": "These runs use's own PAW data, which differ from the ground state's."}, "notes": ["The parameters are for atoms at rest. Velocities are for the γ ray of 89.4 keV. The coupling is eQVzz, for the excited level's tabulated quadrupole moment Q of +231 mb (Stone, IAEA, INDC(NDS)-0833, 2021).", "The isomer shift is against Ru metal, from the density at the nucleus by a straight line that is fitted to the measured shifts of 11 sites. Four of those are complex ions, which we calculated in salts of our own choice. We haven't compared this nucleus's calculated couplings with measured ones.", "Spin–orbit coupling is left out, which can move the gradients at and beside I. In our tests it moved some heavy elements' by next to nothing, and Bi's in Bi₂Se₃ by over half."], "caution": "The crystal's structure or ground state is in some doubt; see the notes after the results.", "values": {"sites": {"Ru": {"isomer_shift_mm_per_s": 0.48, "quadrupole_coupling_mm_per_s": 1.09, "Vzz_1e21_V_per_m2": 14.1, "asymmetry": 0.36, "Vzz_axis": "towards a neighbouring La"}}}, "structure": {"cell": {"a": 9.445, "b": 4.363, "c": 12.378, "beta": 93.4}, "sites": [["La", "2e", 0.0977, 0.25, 0.396], ["La", "2e", 0.1185, 0.25, 0.8334], ["La", "2e", 0.6792, 0.25, 0.3762], ["Ru", "2e", 0.1164, 0.25, 0.6336], ["I", "2e", 0.1376, 0.25, 0.12], ["I", "2e", 0.6091, 0.25, 0.6385], ["I", "2e", 0.6257, 0.25, 0.114]], "relaxed_in": "r²SCAN+rVV10", "starting_structure": "a measured one from the Crystallography Open Database"}, "ground_state": {"method": "r²SCAN+rVV10", "program": "dft", "energy_above_hull_meV_per_atom": 0, "magnetic_order": "none"}, "notes_on_the_results": {"notes": ["By Löwdin's projections in the DFT code, Ru's d orbitals hold 7.49 electrons, and dxy + dx²−y² − (dxz + dyz)/2 − dz² is +0.14, with z along the axis of Vzz. These counts move charge from anions to cations, so they compare only between sites with like neighbours, and to about 0.03 electron. A positive imbalance makes Vzz more positive, but uneven p orbitals, which aren't counted, often outweigh it.", "The remaining notes are on the crystal's structure and ground state.", "Learned potentials relaxed some other structures of this formula and put them higher, and DFT didn't calculate them, so one may still be lower.", "The ground state's bands, in r²SCAN+rVV10, touch or overlap only slightly, and that functional can close a real gap."]}, "run_times": {"this_property": ["r²SCAN+rVV10 single point with electric field gradients (14 atoms, 378 k-points): 55 s on 16 vCPUs (Intel Xeon).", "r²SCAN+rVV10 single point with electric field gradients on a coarser k-mesh as a check (14 atoms, 168 k-points): 60 s on 4 vCPUs (Intel Xeon).", "r²SCAN+rVV10 single point (14 atoms, 72 k-points): 35 s on 16 vCPUs (AMD EPYC).", "Together these used 28 vCPU-minutes."]}}